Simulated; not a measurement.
{"formula": "Mg2TaN3", "space_group": "C2/m", "property": "point defect", "of": {"defect": "interstitial Ta"}, "method": {"name": "HSE06 supercell at one k-point, with the atoms held where r²SCAN left them after a search in PBEsol, and corrected for its size", "program": "VASP 6.6.1, with our DFT code for the band gap and the permittivities, and pydefect 0.10.1 for the correction", "known_error": "This sort of defect wasn't checked systematically, but donors' levels deeper than 0.1 eV were 0.3 eV from measured ones on average, and anion vacancies' 0.5 eV."}, "notes": ["Charges from +5 to +1 were calculated, in a supercell of 96 atoms whose images lie 10.7 Å apart. There, at one mean-value k-point, away from Γ, VASP relaxed ten defect structures with PBEsol, and then, with r²SCAN, the best at each charge that the defect held. A relaxation stops, often at its first step in the second functional, once it is predicted to gain under 4 meV more in the first or 8 meV in the second, and that gain is counted. One that runs out of steps may have up to 50 meV left. The size correction (after Kumagai and Oba) uses a static permittivity of 22 to 81 by axis.", "Only its likeliest places were calculated, so a lower one may have been missed. Only the nearest neighbours are listed, so longer bonds may be left out.", "A shallow level's depth isn't the hybrid's own, since the model takes its mass and permittivity from the study in r²SCAN.", "The remaining notes are on the crystal's structure and ground state.", "The gap in r²SCAN is typically 20 to 30% too narrow, by our tests."], "caution": "Some of these results are doubtful; see the notes after them.", "values": {"host_band_gap_eV": 2.13, "stable_charges": [5, 4, 3, 2, 1, 0], "further_charges_may_be_stable": true, "transition_levels": [{"charges": "+5/+4", "above_valence_band_eV": 2.08, "below_conduction_band_eV": 0.06, "kind": "shallow donor"}, {"charges": "+4/+3", "above_valence_band_eV": 2.1, "below_conduction_band_eV": 0.04, "kind": "shallow donor"}, {"charges": "+3/+2", "above_valence_band_eV": 2.11, "below_conduction_band_eV": 0.02, "kind": "shallow donor"}, {"charges": "+2/+1", "above_valence_band_eV": 2.13, "below_conduction_band_eV": 0.0, "kind": "shallow donor"}, {"charges": "+1/0", "above_valence_band_eV": 2.13, "below_conduction_band_eV": 0.0, "kind": "shallow donor"}]}, "structure": {"cell": {"a": 5.35, "b": 9.251, "c": 5.351, "beta": 109.64}, "sites": [["Mg", "2a", 0, 0, 0], ["Mg", "2d", 0, 0.5, 0.5], ["Mg", "4g", 0, 0.3372, 0], ["Ta", "4h", 0, 0.168, 0.5], ["N", "4i", 0.2308, 0, 0.7377], ["N", "8j", 0.2479, 0.1743, 0.2672]], "relaxed_in": "r²SCAN", "starting_structure": "a guess, made by putting other elements into another crystal's structure, and relaxing or resizing it with learned potentials"}, "ground_state": {"method": "r²SCAN", "program": "our DFT code", "energy_above_hull_meV_per_atom": 0, "magnetic_order": "none"}, "notes_on_the_results": {"notes": ["VASP then ran HSE06 on two of the defect's structures and on the perfect cell, with the atoms held. Those are the states that were stable in r²SCAN or might become so, with any other spin that lay lowest in PBEsol but that neither of the two could hold, and the hybrid hasn't tested any other charge. The valence-band top is the perfect cell's highest level, moved by r²SCAN's step from its k-point to the true top, and the gap of 2.1 eV is HSE06's by our DFT code. These values leave out spin–orbit coupling, which narrows the ground state's gap by 0.03 eV.", "As the Fermi level rises through the gap, the defect's charge goes from +5 to +4, then +3, then +2, then +1, then 0. (+5/+4) is shallow: no deeper state of its electron was found, and a hydrogen-like model with a calculated band mass of 0.42 free-electron masses binds it by roughly 0.056 eV. (+4/+3) is shallow: no deeper state of its electron was found, and a hydrogen-like model with a calculated band mass of 0.42 free-electron masses binds it by roughly 0.036 eV. (+3/+2) is shallow: no deeper state of its electron was found, and a hydrogen-like model with a calculated band mass of 0.42 free-electron masses binds it by roughly 0.02 eV. (+2/+1) is shallow: no deeper state of its electron was found, and a hydrogen-like model with a calculated band mass of 0.42 free-electron masses binds it by under 0.01 eV. (+1/0) is shallow: no supercell had that charge, and a hydrogen-like model with a calculated band mass of 0.42 free-electron masses binds it by under 0.01 eV. No negative state was found to be stable in the gap.", "Counting from the valence-band top, the study from r²SCAN's energies, in the same gap, has (+5/+4) shallow, about 0.056 eV from the conduction-band bottom by a hydrogen-like model; (+4/+3) shallow, about 0.036 eV from the conduction-band bottom by a hydrogen-like model; (+3/+2) shallow, about 0.02 eV from the conduction-band bottom by a hydrogen-like model; (+2/+1) shallow, under 0.01 eV from the conduction-band bottom by a hydrogen-like model; (+1/0) shallow, under 0.01 eV from the conduction-band bottom by a hydrogen-like model.", "At a charge of +5, it has 4 N at 1.91 Å.", "In HSE06 some of the charge is in a band at a charge of +4, so that state is left out.", "Where Ta has a partly filled d or f shell, its levels are less sure, since its structures and spins come from semilocal functionals, and a hybrid too can misplace such a shell. No run was made at a charge of 0, so a deeper state there isn't ruled out. No run was made at a negative charge, since the search stops where PBEsol shows no level of the defect's own for more electrons, so such a state isn't ruled out. At a charge of +5 the correction for the cell's size is 1.6 eV. It takes the charge as a point, and hasn't been tested here at so high a charge, so what rests on that state is less sure than usual.", "These further numbers aren't settled. A state at a charge of +4 isn't counted, since some of the charge is in a band. If it is counted, then by HSE06's own states, at +5 and +4, (+5/+4) lies 0.12 eV inside the conduction band. The energy of so spread an electron depends on the cell. At its one k-point, the perfect crystal's lowest empty level lies 0.41 eV above the conduction-band bottom, and the electron gains up to 0.13 eV by exchange with itself."]}, "run_times": {"this_property": ["Our DFT code, r²SCAN single point (12 atoms, 84 k-points): 6 s on 4 vCPUs (AMD EPYC).", "Our DFT code, HSE06 single point with band energies (12 atoms, 84 k-points, bands at 2 k-points): 51 s on 16 vCPUs (AMD EPYC).", "Our DFT code, r²SCAN single point with band energies (12 atoms, 180 k-points, bands at 4 k-points): 6 s on 4 vCPUs (AMD EPYC).", "Our DFT code, r²SCAN DFPT Γ-point phonons, permittivity and Born charges with their ground state (12 atoms, 5×5×5 k-mesh, further k-points of its own for the field's response): 26 s on 16 vCPUs (AMD EPYC).", "pydefect, finite-size charge corrections, 14 runs: 2 to 4 s each on 4 vCPUs (AMD EPYC), summing to 42 s.", "Its runs, timed or not, include those on the perfect crystal, and the semilocal search for the defect's structures."]}}